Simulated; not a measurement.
{"formula": "GdH3", "space_group": "P-3c1", "property": "surface energy and band edges", "of": {"face": "(1 0 -1 1)", "termination": "2 H, with H at 0.36 Å and Gd at 0.63 Å beneath it as cut"}, "method": {"name": "r²SCAN on a slab, with HSE06 for the band edges that are marked so", "program": "dft", "known_error": "Magnets with a gap are untested, and on ten faces of other crystals ionisation energies were on average 0.8 eV too low in r²SCAN and 0.4 eV off in HSE06, and up to 1.7 and 1.1 too low."}, "notes": ["Those differ slightly, which adds to the error of any difference between the runs, and can by itself fail a check.", "The slab was started in the crystal's magnetic order, and no other was tried at the face.", "The moments are sizes, for each element's outermost atoms, however deep those lie. Each is within a sphere whose radius is about 0.4 of its atom's shortest bond, so a change in that bond at the face changes the value by that alone.", "The cut isn't flat, but goes round some atoms.", "The slab's atoms weren't shaken in DFT, so any distortion that orders the orbitals at the face may have been missed. In our tests with a U on six faces whose ions have a choice of orbitals, shaking lowered two surface energies, by 12 and 23%.", "The slab is bare and stoichiometric. A learned potential (PET-OMat, with Tb for Gd) chose its cut and starting positions, from which r²SCAN relaxed it, with its middle held. A reconstruction may have been missed.", "The remaining notes are on the crystal's structure and ground state.", "r²SCAN can choose the wrong magnetic order, or give one to a crystal that really has none."], "caution": "The crystal's structure or ground state is in some doubt; see the notes after the results.", "structure": {"cell": {"a": 6.432, "c": 6.694}, "sites": [["Gd", "6f", 0.3366, 0, 0.25], ["H", "2a", 0, 0, 0.25], ["H", "4d", "1/3", "2/3", 0.1893], ["H", "12g", 0.0278, 0.3498, 0.908]], "relaxed_in": "r²SCAN", "starting_structure": "a measured one from the Crystallography Open Database", "slab": {"atoms": 120, "thickness_A": 21.4, "surface_cell": {"a": 6.43, "b": 9.28, "gamma": 69.7}}}, "values": {"surface_energy_J_per_m2": 1.1, "ionisation_energy_eV": 4.27, "electron_affinity_eV": 3.96, "ionisation_energy_hse06_eV": 4.35, "electron_affinity_hse06_eV": 3.86, "gap_at_face_eV": 0.3, "tensile_surface_stress_averaged_over_directions_N_per_m": 0.8, "outer_atoms_move_out_from_slab_middle_A": {"H": {"least": -0.35, "greatest": 0.03}}, "moment_within_spheres_of_topmost_atoms_μB": {"Gd": 6.82}, "their_moment_within_spheres_in_the_crystal_μB": {"Gd": 6.82}}, "ground_state": {"method": "r²SCAN", "program": "dft", "energy_above_hull_meV_per_atom": 0, "magnetic_order": "antiferromagnetic", "kind_of_order_is_decided_in_this_method": false}, "notes_on_the_results": {"notes": ["The cut breaks 32.1 Gd–H (2.17 to 2.53 Å) bonds per nm², besides 14.3 Gd–Gd (3.70 to 3.75 Å) and 3.6 H–H (2.14 Å) contacts, for the two new faces together.", "The remaining notes are on the crystal's structure and ground state.", "The magnetic order is undecided, since the lowest states are too close to rank with confidence.", "In r²SCAN, a gap as narrow as this crystal's is often half the real one, or less."]}, "run_times": {"this_property": ["The learned potential PET-OMat, first guess at the structure, which DFT may not use (24 atoms): 8 s on 4 vCPUs (AMD EPYC).", "The learned potential PET-OMat, screening and relaxations of candidate slabs, 4 runs: from 1.7 min (at most 96 atoms, 1 face) to 5.6 min (at most 96 atoms, 10 faces) on 16 vCPUs (AMD EPYC), summing to 13 min.", "r²SCAN relaxation in a fixed cell, 6 runs (spin-polarised, cell with vacuum): from 31 s (48 atoms, 16 k-points, 4 steps) to 3.3 min (120 atoms, 12 k-points, 4 steps) on 16 vCPUs (AMD EPYC), summing to 8.0 min.", "r²SCAN single point, 12 runs (spin-polarised): from 10 s (24 atoms, 150 k-points) to 3.1 min (120 atoms, 20 k-points, cell with vacuum) on 16 vCPUs (AMD EPYC), summing to 9.3 min.", "r²SCAN single point with band energies, 4 runs (spin-polarised): from 11 s (24 atoms, 5×5×5 k-mesh, bands at 1 k-point) to 5.3 min (120 atoms, 20 k-points, bands at 17 k-points, cell with vacuum) on 16 vCPUs (AMD EPYC), summing to 8.1 min.", "r²SCAN single point with band energies (24 atoms, 36 k-points, bands at 1 k-point, spin-polarised): 17 s on 4 vCPUs (AMD EPYC).", "HSE06 single point (24 atoms, 36 k-points, spin-polarised): 30 s on 16 vCPUs (AMD EPYC).", "PBEsol+U single point, 2 runs (24 atoms, 18 k-points, spin-polarised): 10 to 11 s each on 4 vCPUs (AMD EPYC).", "PBEsol+U search for the lowest filling of the orbitals (24 atoms, 18 k-points, spin-polarised, light settings): 28 s on 4 vCPUs (AMD EPYC).", "HSE06 single point (24 atoms, 36 k-points, spin-polarised): 75 s on 16 vCPUs (AMD EPYC).", "HSE06 single point, 3 runs (spin-polarised, cell with vacuum): from 2.0 min (48 atoms, 9 k-points) to 3.0 min (72 atoms, 6 k-points) on 16 vCPUs (AMD EPYC), summing to 7.0 min.", "Together these used 13 vCPU-hours.", "These runs were for 3 cuts of its faces together."]}}